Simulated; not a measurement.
{"title": "A matched pair for the selective deposition of HfO₂: Hf(NMe₂)₄, with SiMe₃(NMe₂) as the inhibitor, on Ta(110) and on HfO₂", "precursor": "Hf(NMe₂)₄ [tetrakis(dimethylamido)hafnium]", "inhibitor": "SiMe₃(NMe₂) [(dimethylamino)trimethylsilane]", "co-reactant": "H₂O [water]", "series": ["Selective deposition: Hf(NMe₂)₄ [tetrakis(dimethylamido)hafnium], after SiMe₃(NMe₂) [(dimethylamino)trimethylsilane], on two surfaces. The first is each member in turn, and the second is amorphous HfO₂ with 6.7 OH per nm²"], "method": "Plane-wave PAW DFT, on periodic slabs. Learned potentials quenched any glass and proposed the poses and paths, and r²SCAN+rVV10 refined the lowest, so it gives the structures, bond lengths and charges. The other functionals' energies are single points on those structures, with hybrids only where the slab has a gap. A lower pose or path may exist, and only a few sorts of first reaction were searched. On a layer those were up to three sorts at what is left of the surface, and one attack on the inhibitor.", "known_errors": "Such calculations failed our test of whether they predict a measured selectivity. A kinetic rule, which we fixed beforehand, turned their energies into a call of growth on one surface, on the other, or with no selectivity. It was right for 22 of 50 published cases (44%), where always saying “no selectivity” is right for 25. Of the 25 selective cases it got 6 and had 3 backwards, and it called 9 of the other 25 selective. Where all the functionals agreed it was right for 19 of 38. On 24 further cases it got 11, as does that same guess. This tests the slabs, the energies and that rule together, and says nothing of any one energy's accuracy. The simpler comparisons of rates that are given here weren't tested themselves, and neither they nor the methods' agreement should be read as a forecast of whether or where a film grows. Each surface is one small, ideal patch, which is taken to stay as it is. A rate is that of the most reactive site that was found, however scarce, so a face with few such sites can seem as reactive as one with many. Steps, grain boundaries, dirt, later reactions, the precursor's decomposition in the gas and the growth of nuclei are left out, so a ratio of first steps' rates isn't a film's selectivity. This method's transition states missed our check against measurements: r²SCAN+rVV10 put 18 of 19, mostly of small molecules on silicon and metals, lower against the gas than experiments do, and was off by 0.38 eV on average (76% of their mean size, or 3.7 decades in a rate at 250 °C), and rev-vdW-DF2 by 0.30 eV (59%). A second check judged r²SCAN+rVV10's mean errors by pass marks that we fixed beforehand. Its measurements are mostly of small molecules, and its desorptions mostly of weakly bound ones, near 200 K. The 55 free-energy barriers to desorption from metals were 22% off, mostly too high, which passes, but is no better than guessing one value for all (rev-vdW-DF2 was 30% off, mostly too low, and misses). Without Au and Ag r²SCAN+rVV10's error is 32%, which would miss. The 31 on bare oxides and graphite were 18% off, which passes (rev-vdW-DF2 was 29% off, and misses). The 20 prefactors of desorption were 1.5 decades off, mostly too high, which only just passes, but is no better than guessing one value for all. The 16 free-energy barriers to a first reaction on metals were 26% off, mostly too low, which misses (rev-vdW-DF2 was 26% off, mostly too low, and misses). The 14 free-energy barriers to a layer's decomposition on metals were 51% off, mostly too high, which misses, and is no better than guessing one value for all (rev-vdW-DF2 was 50% off, and misses). The worst was four times too high, in a perfect layer that left its fragments no free site, and 3 more layers gave no value. The 10 chances that a precursor reacts at a collision were 4.2 decades off, too high in 8, which misses, and is no better than guessing one value for all (rev-vdW-DF2 was 4.0 decades off, too high in 8, and misses). About half of those references are our estimates from the dose that saturates a face, whereas the calculation is for its best site. The 12 chances that H₂ or CH₄ reacts at a collision with a metal were 1.6 decades off, too high in 12, which passes (rev-vdW-DF2 was 1.0 decades off, too high in 10, and passes). The 43 full layers' densities were 27% off, which misses. On metals the outcome was right for 42 of 43 molecules that react on heating, and 18 of 27 that leave whole, which misses. Another 5 of its slowest cases hadn't ended. No rate was checked for a precursor of Mo, Ru or Hf, on a native oxide, or for any precursor on a layer.", "definitions": "Energies are electronic ones, in eV, with no zero-point term. A binding energy, a top and a reaction energy count from the surface and the molecule apart, and are negative where they lie lower. A reaction's top is its highest saddle, or what stands in for one, and its products may lie higher still. Its barrier is that top above the whole molecule's bound state, as it's given. No barrier was searched between that state and the gas or a path's start, so the desorption barrier is taken as the binding's size. A reaction's values are those of the site where its path was followed, and its product may lie lower at another. A table of the fastest reaction's rates takes each method's own fastest at each temperature. But on a layer each reaction's way in from the gas was followed too, and gives the top where it's the harder step. A layer's loss counts from the intact layer, with any co-reactant apart. It's that of one of the better-held molecules, so a weaker one may go sooner, and the last ones later. A method that has no value for it is given r²SCAN+rVV10's in the fates. Those and the uptakes are a freshly dosed layer's, before any co-reactant. A star marks what is bound to the surface, and ·H a molecule or ligand that has taken up a hydrogen.", "rates": {"about": "Rates are by transition-state theory, from each named method's energies on r²SCAN+rVV10's structures, with a value for each temperature. The spread is the range of the methods' logarithms. rev-vdW-DF2 and optB88-vdW are close kin, so their agreement shows little. Gases are ideal, with their translation, rigid rotation, symmetry number and spin. Calculated vibrations are r²SCAN+rVV10's harmonic ones, of the whole molecule and of the surface's light atoms that it engages. A small imaginary one counts as real, and any under 50 cm⁻¹ is raised to that. Estimated vibrations come from a rule of ours, which turns a gas's rigid motions into soft vibrations and is fitted to calculated ones, so their prefactors are only typical ones. On 919 calculated states, most of them outside that fit, it misses the free energy's thermal part by 12% on average (about 13-fold in a rate at 280 °C), and by far more with bulky ligands, so it's shifted to match a like calculated state where there is one. For a bulky precursor that is bonded or reacting on an insulator's layer, that shift instead comes from fits of ours to how tightly its structure is held, made on about 4,000 calculated states. With each face left out in turn, they miss those states' thermal part by 5% on average (about threefold in a rate at 250 °C). They're less sure in the most crowded states, and at a top that is no saddle. On a conductor's layer the same fits are used, and are less sure, since they were made on insulators. They're corrected there by half of their mean miss on the clean face, for that precursor or else for others. Every site is taken to cover 0.2 nm², to match the calculated one, to ignore its neighbours and to trap each molecule that strikes it while it's empty. Desorption follows from that by detailed balance. “At once” marks a constant over kT/h, about 10¹³ s⁻¹, where this theory fails and no spread is given. A reaction's rate is how fast an unreacted site is converted for good, if that were its only reaction. A product can fall back until its by-product leaves, or until a further step uses it up, which is assumed to take a second. Only the time that a site spends unreacted is counted, so a rate can exceed that step's. A layer's group that leaves as a molecule counts as lost only once it's in the gas. An H atom that splits off an arriving molecule on a metal is assumed not to return. The rate includes the wait for a molecule, so it can't exceed the collisions, and methods that all reach that limit may still differ on the barrier. Tunnelling, other conformers and a weakly bound molecule's free gliding are left out, so the spread isn't the whole error. These are single steps on an ideal face, and not rates of growth.", "celsius": [150, 250, 350], "pressures_Pa": {"precursor": 10, "inhibitor": 100, "co-reactant": 100}}, "surfaces": {"Ta(110)": {"is": "bare Ta(110)", "work_function_eV": {"r²SCAN+rVV10": 4.98}}, "HfO₂": {"is": "amorphous HfO₂ with 6.7 OH per nm²", "note": "This is one patch of 1.2 nm² of one glass, whose sites differ from each other and from other patches'.", "slab's_band_edges_from_the_vacuum_eV": {"r²SCAN+rVV10": {"highest_filled": -5.69, "lowest_empty": -1.4}, "HSE06-D3(BJ)": {"highest_filled": -6.39, "lowest_empty": -1.07}}}}, "precursor_on_the_clean_surfaces": {"Ta(110)": {"cell": "1.23 nm², 64 atoms before the gas, 3×3 k-points and 510 eV", "whole_molecule": {"held_by": "3 bonds between its Hf and the face's Ta and 3 bonds between its N and the face's Ta", "shortest_distances_Å": {"its Hf to the face's Ta": 3.02, "its N to the face's Ta": 2.27}, "its_most_stretched_bond": "Hf–N, by 7%", "bader_charge_of_the_bound_molecule_e": -0.62, "binding_energy_eV": {"r²SCAN+rVV10": -3.52, "rev-vdW-DF2": -2.86, "optB88-vdW": -2.91, "spread": "0.66 eV (19%)"}, "vibrations": "calculated", "desorption": {"log10_rate_constant_per_second": {"r²SCAN+rVV10": [-19.0, -11.0, -5.7], "rev-vdW-DF2": [-11.1, -4.7, -0.3], "optB88-vdW": [-11.8, -5.2, -0.8], "spread": [7.9, 6.3, 5.4]}}}, "fastest_reaction_by_r²SCAN+rVV10_at_250_C": {"equation": "Hf(NMe₂)₄ → C₈H₂₃HfN₄* + H*, by C–H scission", "doubts": ["Some of these results are doubtful; see the notes after them."], "sort": "scission of one of its C–H bonds", "lengths_at_its_top_Å": {"C–H, parting": 1.44}, "bader_charge_of_the_gas's_atoms_at_its_end_e": -1.68, "reaction_energy_eV": {"r²SCAN+rVV10": -5.09, "rev-vdW-DF2": -4.23, "optB88-vdW": -4.19, "spread": "0.90 eV (18%)"}, "vibrations": "calculated", "notes_on_the_results": {"doubts": ["Its reaction energy is that of a lower form of the product, to which no way was calculated."]}}, "other_reactions": [{"equation": "Hf(NMe₂)₄ → HfC₆H₁₈N₃* + C₂H₅N* + H*, in which further bonds part too", "doubts": ["Some of these results are doubtful; see the notes after them."], "r²SCAN+rVV10": {"reaction_energy_eV": -5.51}, "notes_on_the_results": {"doubts": ["Bonds other than its own changed too, and the energies include that.", "On its path the molecule comes near its periodic image, so the values include that contact."]}}]}, "HfO₂": {"cell": "1.19 nm², 105 atoms before the gas, 1×1 k-points and 540 eV", "doubts": ["Some of these results are doubtful; see the notes after them."], "whole_molecule": {"held_by": "1 bond between its Hf and the face's O, 1 bond between its N and the face's Hf and 1 hydrogen bond between its N and the face's H", "shortest_distances_Å": {"its Hf to the face's O": 2.13, "its N to the face's Hf": 2.33, "its N to the face's H": 1.88}, "its_most_stretched_bond": "Hf–N, by 11%", "bader_charge_of_the_bound_molecule_e": 0.07, "binding_energy_eV": {"r²SCAN+rVV10": -2.19, "rev-vdW-DF2": -1.83, "optB88-vdW": -2.14, "HSE06-D3(BJ)": -2.18, "ωB97M-V": -2.24, "spread": "0.41 eV (19%)"}, "vibrations": "calculated", "desorption": {"log10_rate_constant_per_second": {"r²SCAN+rVV10": [-2.5, 2.2, 5.5], "rev-vdW-DF2": [1.7, 5.7, 8.3], "optB88-vdW": [-1.9, 2.7, 5.9], "HSE06-D3(BJ)": [-2.4, 2.3, 5.5], "ωB97M-V": [-3.2, 1.7, 5.0], "spread": [4.9, 4.0, 3.3]}}}, "fastest_reaction_by_r²SCAN+rVV10_at_250_C": {"equation": "O–H* + Hf(NMe₂)₄ → O–Hf(NMe₂)₃* + HNMe₂", "doubts": ["Some of these results are doubtful; see the notes after them."], "sort": "exchange of its NMe₂ with the face's O–H", "lengths_at_its_top_Å": {"O–H, parting": 1.1, "H–N, forming": 1.5, "Hf–O, forming": 2.56}, "desorption_barrier_of_the_by_product_eV": {"r²SCAN+rVV10": 1.08, "rev-vdW-DF2": 0.94, "optB88-vdW": 1.08, "HSE06-D3(BJ)": 0.92, "ωB97M-V": 1.17, "spread": "0.25 eV (23%)"}, "vibrations": "calculated and estimated", "notes_on_the_results": {"doubts": ["Another proposed path, which might be lower, came to nothing in DFT."]}}, "other_reactions": [{"equation": "Hf(NMe₂)₄ → HfC₈H₂₄N₄(H)*, with what it took from the face in brackets", "no_result": "DFT followed it, but its top, its product or its rate was unsound, so its values are left out. As calculated it wasn't clearly faster than those that are given, though it might be."}, {"equation": "Hf(NMe₂)₄ → Hf(NMe₂)₃* + NMe₂*", "no_result": "DFT followed it, but its top, its product or its rate was unsound, so its values are left out. As calculated it wasn't clearly faster than those that are given, though it might be."}], "notes_on_the_results": {"doubts": ["The face has rearranged under the bound molecule, in that 1 of its Hf–O bonds parted. The binding includes that, and no barrier to it was searched for."]}}}, "inhibitor_on_the_clean_surfaces": {"Ta(110)": {"cell": "1.23 nm², 64 atoms before the gas, 3×3 k-points and 510 eV", "whole_molecule": {"held_by": "1 bond between its N and the face's Ta", "shortest_distances_Å": {"its N to the face's Ta": 2.39}, "its_most_stretched_bond": "Si–N, by 6%", "bader_charge_of_the_bound_molecule_e": -0.13, "binding_energy_eV": {"r²SCAN+rVV10": -1.22, "rev-vdW-DF2": -0.94, "optB88-vdW": -1.03, "spread": "0.28 eV (23%)"}, "vibrations": "calculated", "desorption": {"log10_prefactor_per_second_at_250_C": 18.4, "log10_rate_constant_per_second": {"r²SCAN+rVV10": [4.7, 7.3, 9.1], "rev-vdW-DF2": [7.9, 9.9, 11.3], "optB88-vdW": [6.8, 9.1, 10.5], "spread": [3.2, 2.6, 2.2]}}}, "fastest_reaction_by_r²SCAN+rVV10_at_250_C": {"equation": "SiMe₃(NMe₂) → C₅H₁₄NSi* + H*, by C–H scission", "doubts": ["Some of these results are doubtful; see the notes after them."], "sort": "scission of one of its C–H bonds", "lengths_at_its_top_Å": {"C–H, parting": 1.33}, "bader_charge_of_the_gas's_atoms_at_its_end_e": -1.38, "reaction_energy_eV": {"r²SCAN+rVV10": -2.93, "rev-vdW-DF2": -2.35, "optB88-vdW": -2.31, "spread": "0.62 eV (21%)"}, "vibrations": "calculated", "log10_prefactor_per_second_at_250_C": 11.5, "notes_on_the_results": {"doubts": ["Its reaction energy is that of a lower form of the product, to which no way was calculated."]}}, "other_reactions": [{"equation": "SiMe₃(NMe₂) → SiMe₃* + NMe₂*", "doubts": ["Some of these results are doubtful; see the notes after them."], "r²SCAN+rVV10": {"reaction_energy_eV": -2.4}, "notes_on_the_results": {"doubts": ["Its saddle is DFT's version of a proposed path's top, and wasn't joined to the reactants and the product, so a higher one may lie on the way.", "On its path the molecule comes near its periodic image, so the values include that contact."]}}]}, "HfO₂": {"cell": "1.19 nm², 105 atoms before the gas, 1×1 k-points and 540 eV", "whole_molecule": {"held_by": "1 bond between its N and the face's Hf", "shortest_distances_Å": {"its N to the face's Hf": 2.73}, "its_most_stretched_bond": "Si–N, by 4%", "bader_charge_of_the_bound_molecule_e": 0.02, "binding_energy_eV": {"r²SCAN+rVV10": -1.17, "rev-vdW-DF2": -0.89, "optB88-vdW": -1.18, "HSE06-D3(BJ)": -1.27, "ωB97M-V": -1.31, "spread": "0.42 eV (36%)"}, "vibrations": "calculated", "desorption": {"log10_prefactor_per_second_at_250_C": 19.3, "log10_rate_constant_per_second": {"r²SCAN+rVV10": [6.9, 9.3, 10.9], "rev-vdW-DF2": [10.4, 12.1, "at once"], "optB88-vdW": [6.9, 9.3, 10.9], "HSE06-D3(BJ)": [5.8, 8.4, 10.1], "ωB97M-V": [5.3, 8.0, 9.8], "spread": [5.1, 4.1, null]}}}, "fastest_reaction_by_r²SCAN+rVV10_at_250_C": {"equation": "O–H* + SiMe₃(NMe₂) → O–SiMe₃* + HNMe₂", "sort": "exchange of its NMe₂ with the face's O–H", "lengths_at_its_top_Å": {"O–H, parting": 1.67, "H–N, forming": 1.04, "Si–O, forming": 1.85}, "reaction_energy_with_the_by_product_in_the_gas_eV": {"r²SCAN+rVV10": -0.96, "rev-vdW-DF2": -0.85, "optB88-vdW": -0.94, "HSE06-D3(BJ)": -1.02, "ωB97M-V": -0.95, "spread": "0.17 eV (18%)"}, "desorption_barrier_of_the_by_product_eV": {"r²SCAN+rVV10": 0.95, "rev-vdW-DF2": 0.84, "optB88-vdW": 1.01, "HSE06-D3(BJ)": 0.97, "ωB97M-V": 0.93, "spread": "0.17 eV (18%)"}, "vibrations": "calculated", "log10_prefactor_per_second_at_250_C": 11.8}, "other_reactions": [{"equation": "SiMe₃(NMe₂) → SiMe₃* + NMe₂*, with further changes of bonds", "doubts": ["Some of these results are doubtful; see the notes after them."], "r²SCAN+rVV10": {"reaction_energy_eV": -1.41}, "notes_on_the_results": {"doubts": ["Bonds other than its own changed too, and the energies include that.", "Its reaction energy is that of a lower form of the product, to which no way was calculated."]}}]}}, "inhibitor_layers": {"Ta(110)": {"form": "a layer of SiC₅H₁₄N from SiMe₃(NMe₂), held by C–Ta and N–Ta bonds (SiMe₃(NMe₂) → SiC₅H₁₄N* + ½ H₂)", "doubts": ["Some of these results are doubtful; see the notes after them."], "molecules_in_the_cell": 2, "molecules_per_nm2": 1.6, "height_Å": 5.4, "bonds_to_the_face": {"C–Ta": {"for_each_molecule": 3.0, "mean_Å": 2.42}, "N–Ta": {"for_each_molecule": 1.0, "mean_Å": 2.44}}, "share_of_the_face_hidden_from_above": 0.69, "widest_opening_from_above_Å": 3.3, "widest_opening_with_one_missing_Å": 6.7, "energy_of_adding_the_first_eV": {"r²SCAN+rVV10": -1.9, "rev-vdW-DF2": -1.44, "optB88-vdW": -1.39, "spread": "0.51 eV (27%)"}, "loss_by_heat": {"equation": "C₅H₁₄NSi* → CH₂* + C₄H₁₂NSi*", "doubts": ["Only the scission of one of each molecule's Si–C bonds was searched. Its other bonds may part far sooner.", "Some of these results are doubtful; see the notes after them."], "reaction_energy_eV": {"r²SCAN+rVV10": -0.89, "rev-vdW-DF2": -0.81, "optB88-vdW": -0.77, "spread": "0.12 eV (13%)"}, "vibrations": "estimated", "log10_rate_of_crossing_its_top_per_molecule_per_second": {"r²SCAN+rVV10": [7.1, 8.3, 9.2], "rev-vdW-DF2": [8.7, 9.6, 10.2], "optB88-vdW": [9.3, 10.1, 10.6], "spread": [2.2, 1.8, 1.4]}, "notes_on_the_results": {"doubts": ["Its top has no imaginary vibration among the atoms that were moved, so it's very flat, or needs more of the face to move.", "In C₅H₁₄NSi* → CH₂* + C₄H₁₂NSi* nothing was followed to the gas. Its products lie where the path ended, which may be far above their lowest places. So the molecule may decompose nearly as fast as it crosses that top."]}}, "notes_on_the_results": {"doubts": ["The program warned of the cell with 3 molecules (density in vacuum)."]}}, "HfO₂": {"height_Å": 3.5, "bonds_to_the_face": {"Si–O": {"for_each_molecule": 1.0, "mean_Å": 1.66}}, "share_of_the_face_hidden_from_above": 0.76, "widest_opening_from_above_Å": 3.5, "widest_opening_with_one_missing_Å": 5.1, "face's_protons_left_in_the_cell": {"O–H": 5}, "energy_of_adding_the_first_eV": {"r²SCAN+rVV10": -1.02, "rev-vdW-DF2": -0.89, "optB88-vdW": -1.01, "HSE06-D3(BJ)": -1.08, "ωB97M-V": -1.03, "spread": "0.19 eV (19%)"}, "loss_by_heat": {"equation": "C₃H₉OSi* + H* → C₃H₁₀OSi", "note": "In r²SCAN+rVV10 its top is crossed far faster than this, and the rate is set by the escape of what leaves.", "reaction_energy_with_the_by_product_adsorbed_eV": {"r²SCAN+rVV10": 0.79, "rev-vdW-DF2": 0.72, "optB88-vdW": 0.72, "HSE06-D3(BJ)": 0.78, "ωB97M-V": 0.82, "spread": "0.10 eV (13%)"}, "reaction_energy_with_the_by_product_in_the_gas_eV": {"r²SCAN+rVV10": 2.28, "rev-vdW-DF2": 2.02, "optB88-vdW": 2.25, "HSE06-D3(BJ)": 2.31, "ωB97M-V": 2.36, "spread": "0.34 eV (15%)"}, "vibrations": "calculated", "log10_rate_per_molecule_per_second": {"r²SCAN+rVV10": [-7.8, -2.8, 0.5], "rev-vdW-DF2": [-4.7, -0.3, 2.6], "optB88-vdW": [-7.4, 0.8], "HSE06-D3(BJ)": [-8.2, -3.1, 0.3], "ωB97M-V": [-8.7, -3.6, -0.1]}}, "loss_by_H₂O": {"equation": "C₃H₉OSi* + H₂O → C₃H₁₀OSi + OH*", "reaction_energy_with_the_by_product_in_the_gas_eV": {"r²SCAN+rVV10": 0.47, "rev-vdW-DF2": 0.45, "optB88-vdW": 0.6, "HSE06-D3(BJ)": 0.62, "ωB97M-V": 0.55, "spread": "0.17 eV (36%)"}, "vibrations": "calculated", "log10_rate_per_molecule_per_second": {"r²SCAN+rVV10": [0.6, 1.0, 1.1], "rev-vdW-DF2": [0.1, 0.3, 0.5], "optB88-vdW": [0.1, 0.5, 0.7], "HSE06-D3(BJ)": [-0.7, -0.3, 0.0], "ωB97M-V": [-0.4, 0.3, 0.5], "spread": [1.3, 1.3, 1.1]}}}}, "precursor_on_a_full_layer": {"HfO₂": {"note": "These take the layer as given, though r²SCAN+rVV10 doesn't show it to stay at 350 °C.", "cell": "1.19 nm², with 141 atoms in the slab and its layer, 1×1 k-points and a cutoff of 540 eV", "not_searched": ["The clean face's reaction Hf(NMe₂)₄ → Hf(NMe₂)₃* + NMe₂* wasn't searched here."], "whole_molecule": {"held_by": "no bond or hydrogen bond, going by distances", "shortest_distances_Å": {"its N to an inhibitor's H": 2.48}, "height_of_its_Hf_above_the_undisturbed_layer's_highest_heavy_atom_Å": 0.6, "bader_charge_of_the_bound_molecule_e": 0.01, "binding_energy_eV": {"r²SCAN+rVV10": -0.94, "rev-vdW-DF2": -0.76, "optB88-vdW": -1.22, "HSE06-D3(BJ)": -1.06, "ωB97M-V": -1.1, "spread": "0.46 eV (49%)"}, "vibrations": "estimated", "desorption": {"log10_prefactor_per_second_at_250_C": 19.1, "log10_rate_constant_per_second": {"r²SCAN+rVV10": [9.2, 11.1, 12.4], "rev-vdW-DF2": [11.4, 12.9, "at once"], "optB88-vdW": [5.9, 8.5, 10.1], "HSE06-D3(BJ)": [7.8, 10.0, 11.4], "ωB97M-V": [7.3, 9.6, 11.1], "spread": [5.5, 4.4, null]}}}, "fastest_reaction_by_r²SCAN+rVV10_at_250_C": {"equation": "Hf(NMe₂)₄ → HfC₈H₂₄N₄(H)*, with what it took from the face in brackets", "doubts": ["Some of these results are doubtful; see the notes after them."], "sort": "a reaction in which the face's O–H bond parts", "lengths_at_its_top_Å": {"O–H, parting": 1.2, "N–H, forming": 1.34}, "vibrations": "calculated and estimated", "log10_prefactor_per_second_at_250_C": 10.8, "notes_on_the_results": {"doubts": ["By r²SCAN+rVV10 at 250 °C its product mostly falls back, so its rate rests on the assumed further step, and would be higher if that is quicker.", "Its product has a HfC₈H₂₅N₄ with no bond to the face or the layer. Whether that would stay wasn't calculated."]}}, "other_reactions": [{"equation": "O–H* + Hf(NMe₂)₄ → O–Hf(NMe₂)₃* + HNMe₂", "doubts": ["Some of these results are doubtful; see the notes after them."], "notes_on_the_results": {"doubts": ["The search drew one of the face's own O atoms 2.1 Å up in the products, and the energies include that. No barrier to that was calculated.", "Other bonds changed too, or an inhibitor was pushed up, and the energies include that."]}}, {"equation": "O–[C₃H₉Si]* + Hf(NMe₂)₄ → O–Hf(NMe₂)₃* + [C₃H₉Si]NMe₂, where the inhibitor's group is in square brackets", "doubts": ["Some of these results are doubtful; see the notes after them."], "notes_on_the_results": {"doubts": ["Its saddle wasn't followed down to the reactants and the products.", "Other bonds changed too, or an inhibitor was pushed up, and the energies include that."]}}]}}, "precursor_on_a_layer_with_one_molecule_missing": {"Ta(110)": {"note": "These take the layer as given, though r²SCAN+rVV10 doesn't show it to stay at 150 or 250 or 350 °C.", "cell": "1.23 nm², with 85 atoms in the slab and its layer, 3×3 k-points and a cutoff of 510 eV", "not_searched": ["No further reaction was searched, since in the learned potential the precursor reacts freely with the face itself."], "whole_molecule": {"held_by": "bonding of its Hf to the face's Ta, bonding of its N to the face's Ta and bonding of its C to the face's Ta", "shortest_distances_Å": {"its N to the face's Ta": 2.32, "its Hf to the face's Ta": 3.03}, "height_of_its_Hf_above_the_undisturbed_layer's_highest_heavy_atom_Å": -1.4, "bader_charge_of_the_bound_molecule_e": -0.72, "binding_energy_eV": {"r²SCAN+rVV10": -2.3, "rev-vdW-DF2": -1.66, "optB88-vdW": -1.78, "spread": "0.64 eV (28%)"}, "vibrations": "estimated", "desorption": {"log10_prefactor_per_second_at_250_C": 24.1, "log10_rate_constant_per_second": {"r²SCAN+rVV10": [-4.5, 1.0, 4.7], "rev-vdW-DF2": [3.1, 7.2, 9.9], "optB88-vdW": [1.7, 6.0, 8.9], "spread": [7.6, 6.2, 5.2]}}}, "fastest_reaction_by_r²SCAN+rVV10_at_250_C": {"equation": "Hf(NMe₂)₄ → C₈H₂₃HfN₄* + H*, by C–H scission", "sort": "scission of one of its C–H bonds", "lengths_at_its_top_Å": {"C–H, parting": 1.43}, "reaction_energy_eV": {"r²SCAN+rVV10": -3.32, "rev-vdW-DF2": -2.53, "optB88-vdW": -2.54, "spread": "0.79 eV (24%)"}, "vibrations": "estimated", "log10_prefactor_per_second_at_250_C": 13.4}}, "HfO₂": {"note": "These take the layer as given, though r²SCAN+rVV10 doesn't show it to stay at 350 °C.", "cell": "1.19 nm², with 129 atoms in the slab and its layer, 1×1 k-points and a cutoff of 540 eV", "not_searched": ["The clean face's reaction Hf(NMe₂)₄ → Hf(NMe₂)₃* + NMe₂* wasn't searched here."], "whole_molecule": {"held_by": "no bond or hydrogen bond, going by distances", "shortest_distances_Å": {"its H to the face's Hf": 2.69}, "height_of_its_Hf_above_the_undisturbed_layer's_highest_heavy_atom_Å": 0.2, "bader_charge_of_the_bound_molecule_e": 0.01, "binding_energy_eV": {"r²SCAN+rVV10": -1.04, "rev-vdW-DF2": -0.9, "optB88-vdW": -1.33, "HSE06-D3(BJ)": -1.25, "ωB97M-V": -1.15, "spread": "0.43 eV (41%)"}, "vibrations": "estimated", "desorption": {"log10_prefactor_per_second_at_250_C": 19.1, "log10_rate_constant_per_second": {"r²SCAN+rVV10": [8.1, 10.2, 11.6], "rev-vdW-DF2": [9.7, 11.5, 12.7], "optB88-vdW": [4.6, 7.4, 9.3], "HSE06-D3(BJ)": [5.6, 8.2, 9.9], "ωB97M-V": [6.8, 9.1, 10.7], "spread": [5.1, 4.1, 3.4]}}}, "other_reactions": [{"doubts": ["Its top is a structure with a sum of its reacting bonds' lengths held where, in DFT's own scan along that, the force on its spring changed sign.", "Some of these results are doubtful; see the notes after them."], "notes_on_the_results": {"doubts": ["Its top is a constrained structure, and no saddle.", "Other bonds changed too, or an inhibitor was pushed up, and the energies include that."]}}]}}, "comparison": {"about": "These are calculated steps on ideal slabs, and no forecast of whether or where a film grows, even where the methods agree. A rule that we built on such steps called 22 of 50 published cases of selective deposition rightly (44%), where always saying “no selectivity” gets 25. What follows comes from the same states as the rates above. The precursor's uptake is how often an empty site gains it for at least a second. Where the bound molecule stays that long, every collision is assumed to count, less any that a calculated saddle before that state turns back. Otherwise it's the collisions times the chance of its likeliest reaction that leaves its central atom there. It has a range where a product can fall back or carry that atom off, or where the whole molecule, if it ignored its neighbours, would fill most sites but leaves within a second, as the further step that uses that state up takes a second or no time. Where r²SCAN+rVV10 has a by-product leave within that second, its calculated exit is the further step, and gives no range. By our own criterion the inhibitor stays where a lone molecule takes the layer's form within 100 s at 100 Pa, and then can't return to the gas within a second. A form that loses an H to a metal, or an acidic one to a bare metallic nitride's N or a metal's adsorbed O (whose hop to the metal is assumed), stays instead unless it's over 0.2 eV uphill in free energy, with that H adsorbed or gone as H₂ at 0.1 Pa, and always where we lack the H's energy. The layer is then taken to be complete, unless heat removes one of its molecules, or takes one over the top of a scission on a metal (other than a β hydrogen's), within a second, which may only thin it, and the precursor then has no rate. Nor has it where a form that wouldn't last crosses such a top, or loses one of two fragments other than H, sooner than it returns to the gas. Otherwise, where no form stays the surface is taken to be clean, though a few molecules may still break there, and where only another form does, whose layer wasn't calculated, the precursor has no rate. A layer is full by our own cut-off on what a further molecule gains, and a missing molecule's site is as it was before the inhibitor came. Further bonds, cross-links and reactions of a molecule's leftover ligands are left out, and only a few sorts of loss were searched. A form that has given off a by-product is assumed not to return, though on a hydroxylated oxide it might, by taking a neighbouring OH's proton.", "the_inhibitor's_fate": {"Ta(110)": {"note": "These leave out a possible way of decomposing, which wasn't searched.", "r²SCAN+rVV10": ["thins or decomposes", "thins or decomposes", "thins or decomposes"], "rev-vdW-DF2": ["thins or decomposes", "thins or decomposes", "thins or decomposes"], "optB88-vdW": ["thins or decomposes", "thins or decomposes", "thins or decomposes"]}, "HfO₂": {"r²SCAN+rVV10": ["stays", "stays", "thins or decomposes"], "rev-vdW-DF2": ["stays", "stays", "thins or decomposes"], "optB88-vdW": ["stays", "stays", "thins or decomposes"], "HSE06-D3(BJ)": ["stays", "stays", "thins or decomposes"], "ωB97M-V": ["stays", "stays", "stays"]}}, "log10_of_the_precursor's_uptake_on_Ta(110)_over_that_on_HfO₂": {"without the inhibitor": {"r²SCAN+rVV10": [0.0, 0.0, 0.0], "rev-vdW-DF2": [0.0, 0.0, 0.2], "optB88-vdW": [0.0, 0.0, 0.0], "spread": [0.0, 0.0, 0.2]}}, "at_250_C": {"the inhibitor": "By r²SCAN+rVV10, on Ta(110) the inhibitor thins or decomposes, and on HfO₂ it stays. On Ta(110) heat breaks up a better-held molecule of the layer in very roughly 10^-8 s (C₅H₁₄NSi* → CH₂* + C₄H₁₂NSi*, -0.9 eV), though its fragments may rejoin. What that leaves can differ from the calculated gap. On HfO₂ heat removes a better-held molecule of the layer in about 10^3 s (C₃H₉OSi* + H* → C₃H₁₀OSi, +2.3 eV). What that leaves can differ from the calculated gap. On HfO₂ H₂O removes a better-held molecule of the layer in about 10^-1 s (C₃H₉OSi* + H₂O → C₃H₁₀OSi + OH*, +0.5 eV). What that leaves can differ from the calculated gap. On HfO₂ one more molecule would still lower the free energy, by about 0.8 eV, so a real layer is probably denser, and may block better. The film's own surface is like HfO₂, so in this model further doses of the inhibitor would fare on the film as they do there.", "without the inhibitor": "By r²SCAN+rVV10, on Ta(110) the precursor binds by 3.5 eV and stays, and is assumed to be taken up at every collision, which is an upper limit, as any barrier on its way in is left out. On HfO₂ the precursor is taken up by reacting (O–H* + Hf(NMe₂)₄ → O–Hf(NMe₂)₃* + HNMe₂), at about 10^4 s⁻¹. Its calculated uptake is within tenfold on the two by all 3 methods. It's over 1 s⁻¹ on both by all 3 methods."}}, "run_times": {"about": "Measured hours of all the calculations that this pair draws on, most of which other records share. A card is a GPU.", "programs": ["dft", "dft", "PET-MAD-S 1.6.0", "dft-python", "simple-dftd3 1.7"], "r²SCAN+rVV10": {"core_hours": 3847.3}, "rev-vdW-DF2": {"core_hours": 218.94}, "optB88-vdW": {"core_hours": 249.91}, "HSE06-D3(BJ)": {"core_hours": 12.44, "card_hours": 0.41}, "ωB97M-V": {"core_hours": 35.39, "card_hours": 0.89}, "searches, and other runs": {"core_hours": 948.69, "card_hours": 0.34}}}